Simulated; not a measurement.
{"formula": "BaSr2In6O12", "space_group": "P-6", "property": "quasiparticle band gap", "method": {"name": "G₀W₀ from r²SCAN, without phonons or spin–orbit coupling, but for the values that name the coupling", "program": "dft", "known_error": "In our tests on 25 oxides such as SnO₂, CaO and LaAlO₃, G₀W₀ from r²SCAN missed 12 measured band gaps by 0.4 eV on average, either way, and lay 0.3 above 13 edges of absorption."}, "notes": ["For the gap with spin–orbit coupling, each band edge is moved as the coupling moves it in r²SCAN.", "Excitons absorb light below this gap: by some tens of meV in a covalent semiconductor, by up to several tenths of an eV in an oxide, and by 1 to 4 eV where molecular ions or separate groups, such as NO₂⁻ or VO₄³⁻, hold them.", "The DFT code gives the quasiparticle levels, and our own scripts extrapolate them in plane waves and k-points and interpolate them onto a denser mesh of k-points.", "Coordinates of k are in the reciprocal axes of the conventional cell."], "structure": {"cell": {"a": 9.996, "c": 3.313}, "sites": [["Ba", "1a", 0, 0, 0], ["Sr", "1c", "1/3", "2/3", 0], ["Sr", "1f", "2/3", "1/3", 0.5], ["In", "3j", 0.0016, 0.3506, 0], ["In", "3k", 0.3494, 0.3487, 0.5], ["O", "3j", 0.115, 0.8035, 0], ["O", "3j", 0.5223, 0.3969, 0], ["O", "3k", 0.1215, 0.52, 0.5], ["O", "3k", 0.2873, 0.104, 0.5]], "relaxed_in": "r²SCAN", "starting_structure": "a calculated one from the Materials Project"}, "values": {"band_gap_eV": 3.8, "gap_type": "indirect", "valence_top_at": "near k = (0.5, 0, 0.25)", "conduction_bottom_at": "Γ", "least_direct_gap_eV": 3.91, "least_direct_gap_at": "Γ", "numerical_error_eV": 0.07, "quasiparticle_weight_at_valence_top": 0.77, "quasiparticle_weight_at_conduction_bottom": 0.83, "gap_between_the_same_states_in_r²SCAN_eV": 2.59, "gap_between_the_same_states_with_bare_exchange_eV": 11.0, "band_gap_with_spin_orbit_eV": 3.8, "least_direct_gap_with_spin_orbit_eV": 3.9}, "ground_state": {"method": "r²SCAN", "program": "dft", "energy_above_hull_meV_per_atom": 18, "band_gap_eV": 2.59, "magnetic_order": "none"}, "notes_on_the_results": {"notes": ["On 24 k-points, with the screening and the empty bands cut off at 100 eV, G₀W₀'s gap is an unconverged 3.42 eV. Extrapolating the mesh, from 6 and 24 points, changes that by +0.01 eV. Extrapolating the basis, by runs with harder PAW files and cutoffs of up to 260 eV on a coarser mesh, and by a remainder that is fitted to higher cutoffs in small cells, changes it by +0.38 eV. An edge lies between the mesh's points, where the correction is interpolated. The numerical error is about ±0.07 eV, mostly from the basis.", "Spin–orbit coupling changes r²SCAN's gap by under 0.02 eV.", "The remaining notes are on the crystal's structure and ground state.", "The crystal's relaxation began in space group P3 with 21 atoms in the primitive cell, and ended within 0.03 Å of the higher symmetry of space group P-6."]}, "run_times": {"this_property": ["G₀W₀@r²SCAN quasiparticle energies with their ground state, 4 runs (21 atoms): from 27 s (3 k-points, 741 bands, 100 eV screening cutoff) to 2.4 min (3 k-points, 1,494 bands, 165 eV screening cutoff) on 4 vCPUs (Intel Xeon), summing to 5.0 min.", "G₀W₀@r²SCAN quasiparticle energies with their ground state, 2 runs (21 atoms): 90 s (24 k-points, 741 bands, 100 eV screening cutoff) and 3.4 min (3 k-points, 2,843 bands, 260 eV screening cutoff) on 16 vCPUs (Intel Xeon).", "r²SCAN single point with band energies, 2 runs (21 atoms, 45 k-points): 16 s (bands at 6 k-points) and 33 s (bands at 1 k-point) on 4 vCPUs (Intel Xeon).", "r²SCAN+SOC single point with band energies (21 atoms, 45 k-points, with a search for the band edges over many further k-points): 2.1 min on 16 vCPUs (Intel Xeon).", "Together these used 2.2 vCPU-hours."]}}